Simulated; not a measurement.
{"formula": "Y2MnNi3As4", "space_group": "P-4m2", "property": "magnetic ground state among collinear orders", "method": {"name": "r²SCAN", "program": "dft", "known_error": "On metals of V to Ni other than oxides and halides in our tests, it told rightly whether a magnet has a net moment or is an antiferromagnet in 82 of 96, made strong magnets' net moments 14% too large on average, and gave moments to 13 of 22 that have no magnetic order. Its competing phases and elements may have used any of our builds. Put on one zero, their energies agreed within 0.13 meV per atom in nine of ten, but about one magnetic run in fifty ended in another state."}, "notes": ["The moments are spins alone, and a site's is that within a sphere whose radius is about 0.4 of its atom's shortest bond.", "Plain r²SCAN's moments in the antiferromagnetic metals that we tested were about right where the measured ones are large, but 1 to 2 μB too high where those are about 2 μB or less. Plain r²SCAN also gives moments, small or large, to many metals that have no magnetic order."], "caution": "Some of these results are doubtful; see the notes after them.", "structure": {"cell": {"a": 4.127, "c": 9.687}, "sites": [["Y", "2g", 0, 0.5, 0.2602], ["Mn", "1a", 0, 0, 0], ["Ni", "1b", 0.5, 0.5, 0], ["Ni", "2g", 0, 0.5, 0.6179], ["As", "1c", 0.5, 0.5, 0.5], ["As", "1d", 0, 0, 0.5], ["As", "2g", 0, 0.5, 0.8587]], "relaxed_in": "r²SCAN", "starting_structure": "a calculated one from the Alexandria database"}, "values": {"magnetic_order": "antiferromagnetic", "kind_of_order_is_decided_in_this_method": true, "net_moment_μB_per_formula_unit": 0.0, "site_moments_μB": {"Mn": [3.52, -3.52]}, "list_of_orders": [{"order": "the ground state's order (spins opposed in all of the Mn–Mn pairs at 4.14 Å and all at 9.65 Å)", "energy_meV_per_magnetic_atom": -54}, {"order": "spins opposed in all of the Mn–Mn pairs at 4.14 Å and none at 9.65 Å", "energy_meV_per_magnetic_atom": -50}, {"order": "spins opposed in half of the Mn–Mn pairs at 4.14 Å and all at 9.65 Å", "energy_meV_per_magnetic_atom": -6.6}, {"order": "spins opposed in half of the Mn–Mn pairs at 4.14 Å and none at 9.65 Å", "energy_meV_per_magnetic_atom": -2.6}, {"order": "parallel spins", "energy_meV_per_magnetic_atom": 0}]}, "ground_state": {"method": "r²SCAN", "program": "dft", "energy_above_hull_meV_per_atom": 113}, "notes_on_the_results": {"notes": ["By their coarse meshes of k-points, the list's energies can be several meV off.", "Spins are opposed in all of the Mn–Mn pairs at 4.13 Å and in none at 5.84 Å. The spins form alternating (111) layers, 2.8 Å apart.", "This is the lowest state found from seven collinear starts. The list's distances and energies, per Mn, are from rougher runs with fewer k-points, on the structure relaxed from parallel spins. With the two compared states relaxed and with the full k-points, this state lies 64 meV per Mn below parallel spins. The list leaves out further states, from +6.4 up."]}}